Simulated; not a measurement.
{"formula": "TiNiPtGa", "space_group": "I-4m2", "property": "magnetic ground state among collinear orders", "method": {"name": "r²SCAN", "program": "dft", "known_error": "On metals of V to Ni other than oxides and halides in our tests, it told rightly whether a magnet has a net moment or is an antiferromagnet in 82 of 96, made strong magnets' net moments 14% too large on average, and gave moments to 13 of 22 that have no magnetic order. Its competing phases and elements may have used any of our builds. Put on one zero, their energies agreed within 0.13 meV per atom in nine of ten, but about one magnetic run in fifty ended in another state."}, "notes": ["The moments are spins alone, and a site's is that within a sphere whose radius is about 0.4 of its atom's shortest bond.", "The values with spin–orbit coupling rest on a further run, with no atom moved and the spins started along c. All the others leave it out.", "The polarisation is averaged over about 0.1 eV.", "Moments that are too large can reverse the polarisation's sign, as they do in iron.", "In our tests r²SCAN made most magnetic metals' net moments too large, a few by over half. A weak moment can be several times too large, and even a large one may not be real."], "caution": "Some of these results are doubtful; see the notes after them.", "structure": {"cell": {"a": 3.955, "c": 7.087}, "sites": [["Ti", "2a", 0, 0, 0], ["Ni", "2c", 0, 0.5, 0.25], ["Pt", "2d", 0, 0.5, 0.75], ["Ga", "2b", 0, 0, 0.5]], "relaxed_in": "r²SCAN", "starting_structure": "a calculated one from the Alexandria database"}, "values": {"magnetic_order": "ferromagnetic", "kind_of_order_is_decided_in_this_method": true, "net_moment_μB_per_formula_unit": 1.02, "magnetisation_T": 0.21, "site_moments_μB": {"Ti": 0.23, "Ni": 0.63, "Pt": 0.11, "Ga": 0.03}, "spin_polarisation_at_fermi_level_percent": 16, "with_spin_orbit": {"sizes_of_spin_moments_μB": {"Ti": 0.23, "Ni": 0.62}, "net_spin_moment_μB_per_formula_unit": 1.01}, "without_it_on_the_same_k_points": {"sizes_of_spin_moments_μB": {"Ti": 0.23, "Ni": 0.63}, "net_spin_moment_μB_per_formula_unit": 1.02}, "list_of_orders": [{"order": "parallel spins", "energy_meV_per_magnetic_atom": 0}, {"order": "spins opposed in all of the Ni–Ni pairs at 3.96 Å, half at 4.51 Å and none at 7.09 Å (no moment on Ti)", "energy_meV_per_magnetic_atom": 38}, {"order": "spins opposed in all of the Ni–Ni pairs at 3.96 Å, half at 4.51 Å and all at 7.09 Å (no moment on Ti)", "energy_meV_per_magnetic_atom": 42}, {"order": "spins opposed in half of the Ni–Ni pairs at 3.96 Å, half at 4.51 Å and all at 7.09 Å (0.1 μB on Ti)", "energy_meV_per_magnetic_atom": 49}]}, "ground_state": {"method": "r²SCAN", "program": "dft", "energy_above_hull_meV_per_atom": 13}, "notes_on_the_results": {"notes": ["By their coarse meshes of k-points, the list's energies can be several meV off.", "This is the lowest state found from 11 collinear starts. The list's distances and energies, per Ni, are from rougher runs with fewer k-points, on the structure relaxed from parallel spins. With the two compared states relaxed and with the full k-points, the best other state lies 39 meV per Ni higher. The list leaves out further states, from +56 up."]}}